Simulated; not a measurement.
{"formula": "Cu2CdSiS4", "space_group": "I-42m", "property": "Seebeck coefficient against doping and temperature", "of": {"carriers": "electrons"}, "method": {"name": "Boltzmann equation at a constant relaxation time, on r²SCAN's bands with spin–orbit coupling", "program": "The DFT code and BoltzTraP2 26.3.1", "known_error": "In our only tests with gaps over 1 eV in r²SCAN, on three oxides and TiCoSb, whose gaps reach 2.2 eV, it fell short of all 14 measured coefficients, typically by a third."}, "notes": ["BoltzTraP2 interpolated the bands from 172 k-points that symmetry leaves distinct, and misses further points near the edges by about 2 meV.", "Each mass is that of one parabolic band with as many electrons and the same conductivity or Seebeck coefficient.", "The values without an axis are for grains of all orientations side by side.", "While one sign of carrier conducts, the coefficient depends on how the relaxation time changes with energy, and not on its length. The second set of values has scattering in proportion to the density of states, which in doped crystals missed measurements by more, nearly always falling short, and sometimes had the wrong sign.", "Doping only moves the Fermi level in the static crystal's bands, which is crude at 10²¹ per cm³. Phonon drag and polarons are left out, and whether the crystal can be so doped or so heated isn't calculated.", "The remaining notes are on the crystal's structure and ground state.", "r²SCAN puts Cu's and Ag's filled d levels too high, so such a compound's gap is typically 0.6 to 1.1 eV too narrow, and can close."], "caution": "Some of these results are doubtful; see the notes after them.", "structure": {"cell": {"a": 5.457, "c": 10.252}, "sites": [["Cu", "4d", 0, 0.5, 0.25], ["Cd", "2a", 0, 0, 0], ["Si", "2b", 0, 0, 0.5], ["S", "8i", 0.2186, 0.2186, 0.3705]], "relaxed_in": "r²SCAN", "starting_structure": "a calculated one from the Alexandria database"}, "values": {"net_doping_per_cm3": [1e+18, 1e+19, 1e+20, 1e+21], "seebeck_coefficient_microvolt_per_K": {"300 K": [-301, -127, -35, null], "600 K": [-393, -205, -70, null], "900 K": [-452, -259, -108, null]}, "seebeck_coefficient_with_scattering_by_density_of_states_microvolt_per_K": {"300 K": [-249, -86, -12, null], "600 K": [-336, -152, -27, null], "900 K": [-388, -197, -44, null]}, "seebeck_coefficient_by_axis_microvolt_per_K": {"a": {"300 K": [-302, -128, -36, null], "600 K": [-394, -206, -72, null], "900 K": [-454, -262, -111, null]}, "c": {"300 K": [-299, -125, -33, null], "600 K": [-390, -202, -66, null], "900 K": [-446, -254, -99, null]}}, "conductivity_over_relaxation_time_1e18_per_ohm_m_s": {"300 K": [0.12, 1.2, 9.0, null], "600 K": [0.11, 1.1, 8.8, null], "900 K": [0.1, 1.0, 8.4, null]}, "conductivity_over_relaxation_time_by_axis_1e18_per_ohm_m_s": {"a": {"300 K": [0.13, 1.2, 9.7, null], "600 K": [0.12, 1.1, 9.5, null], "900 K": [0.11, 1.1, 9.1, null]}, "c": {"300 K": [0.11, 1.0, 7.6, null], "600 K": [0.098, 0.95, 7.3, null], "900 K": [0.089, 0.86, 6.9, null]}}, "undoped_seebeck_coefficient_microvolt_per_K": {"900 K": -550}, "undoped_seebeck_coefficient_with_scattering_by_density_of_states_microvolt_per_K": {"900 K": -746}, "undoped_seebeck_coefficient_by_axis_microvolt_per_K": {"a": {"900 K": -543}, "c": {"900 K": -568}}, "undoped_conductivity_over_relaxation_time_1e18_per_ohm_m_s": {"900 K": 0.0018}, "undoped_conductivity_over_relaxation_time_by_axis_1e18_per_ohm_m_s": {"a": {"900 K": 0.0019}, "c": {"900 K": 0.0015}}, "undoped_carriers_of_each_sign_per_cm3": {"900 K": 1.5e+16}, "fermi_level_above_the_conduction_band_bottom_eV": {"300 K": [-0.02, 0.06, 0.3, null], "600 K": [-0.1, 0.03, 0.29, null], "900 K": [-0.21, -0.02, 0.26, null]}, "conductivity_mass_in_electron_masses": {"300 K": [0.23, 0.24, 0.31, null], "600 K": [0.25, 0.26, 0.32, null], "900 K": [0.27, 0.28, 0.34, null]}, "seebeck_mass_in_electron_masses": {"300 K": [0.22, 0.23, 0.25, null], "600 K": [0.23, 0.23, 0.26, null], "900 K": [0.24, 0.24, 0.28, null]}, "highest_power_factor_over_relaxation_time_1e10_W_per_m_K2_s": {"300 K": 1.9, "600 K": 5.1, "900 K": 15}, "doping_at_that_power_factor_per_cm3": {"300 K": 9e+18, "600 K": 3e+20, "900 K": 3e+20}, "seebeck_coefficient_at_that_power_factor_microvolt_per_K": {"300 K": -134, "600 K": -51, "900 K": -84}, "with_a_coefficient_of_at_least_100_microvolt_per_K": {"highest_power_factor_over_relaxation_time_1e10_W_per_m_K2_s": {"600 K": 5.1, "900 K": 9.9}, "doping_at_that_power_factor_per_cm3": {"600 K": 3e+19, "900 K": 1e+20}, "seebeck_coefficient_at_that_power_factor_microvolt_per_K": {"600 K": -135, "900 K": -100}}, "gap_of_these_bands_eV": 1.38}, "ground_state": {"method": "r²SCAN", "program": "dft", "energy_above_hull_meV_per_atom": 0, "magnetic_order": "none"}, "notes_on_the_results": {"notes": ["The bands have a gap of 1.38 eV, against a gap of 1.40 eV without spin–orbit coupling.", "Within 0.3 eV of their bottom, the conduction bands have minima at Γ (one valley).", "The undoped values hang on the gap, and the coefficient above all on the assumption that electrons and holes have the same relaxation time. At 900 K they hold only for a perfect crystal, since a real one's defects can outnumber so few carriers. At 900 K the coefficient can be tens of μV/K off, since the sums count no state over 18 kT from the Fermi level. At 300 and 600 K the gap is too wide for the sums to give them.", "A null Seebeck coefficient at one doping is where the Fermi level would lie over 0.5 eV beyond the gap, which wasn't calculated.", "The highest power factor is sought among the dopings of 10¹⁷ to 10²¹ per cm³ that give the coefficient the carriers' own sign, and leave the Fermi level within 0.5 eV of the gap. At 600 and 900 K it is still rising at one of those limits. At 600 and 900 K its coefficient is under 100 μV/K in size, so the carriers' own conduction of heat would leave a poor thermoelectric."]}, "run_times": {"this_property": ["r²SCAN+SOC single point with band energies, 3 runs (8 atoms, 75 k-points): from 11 s (bands at 30 k-points) to 21 s (bands at 99 k-points) on 16 vCPUs (AMD EPYC), summing to 50 s.", "BoltzTraP2, band interpolation and Boltzmann transport (8 atoms, 14 bands, 172 irreducible k-points): 7 s on 4 vCPUs (AMD EPYC).", "BoltzTraP2, band interpolation and search for valleys (8 atoms, 14 bands, 172 irreducible k-points): 4 s on 4 vCPUs (AMD EPYC).", "Together these used 14 vCPU-minutes."]}}